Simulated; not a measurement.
{"material": "amorphous SiO₂/largely crystalline HfO₂ with an oxide layer of 50% Mo and 50% Pm", "family": "dipole layers between amorphous silica and largely crystalline hafnia", "design": {"dopant": "Mo", "codopant": "Pm", "share": 50}, "added_cations_1e14_per_cm2": {"Mo": 3.63, "Pm": 3.63}, "method": "Learned potentials made this structure. NEP89 quenched the two films, and PET-MAD relaxed them, and then, with every mass set to 25 u, melted the middle of the stack at 5000 K, held it at 3200 K for 4.5 ps, cooled it to 1400 K in 9 ps and then to 100 K, and relaxed it. r²SCAN in our DFT code at 500 eV (PAW, Γ point, dipole correction) then relaxed it for up to 12 steps, towards 0.12 eV/Å. Atoms tagged 0 stayed where the potentials put them, and those tagged 2 moved as one body. The undoped stacks' and crystalline oxides' values were calculated beforehand in our DFT code, with the same PAW files. A threshold shift is the vacuum step of a blank, which is the same stack with a layer of HfO₂, less this stack's. The learned potential is poor for open 4f shells, so it melted La in place of Pm, and only the DFT relaxation tells the two apart. There Pm is trivalent, with its 4f electrons held in the core, so their levels are left out of the gap.", "check_against_measurements": "This method missed its check: for six elements, differences between mean shifts were 0.32 V off, where 0.25 was allowed and predicting no change gives 0.44. That supports a large change's direction, and not its size. The other quantities are unchecked. No measured shift was compared for Mo. No measured shift was compared for Pm.", "limits": "There is no silicon channel, gate metal or fixed charge, and the layer was put at the interface by hand. The potentials have no explicit long-range electrostatics. PET-MAD's energies favour large dipoles more than r²SCAN's do, so it probably exaggerates differences between layers. The slab's free faces can set its gap. The melt's height is fixed by an assumed volume for each oxide, which the added thickness mostly repeats.", "note": "This is one small glass. Its step scatters from glass to glass by 0.6 to 1.2 V, depending on the layer, so only the mean of many is a prediction. A state's shares are as our DFT code divides it among the atoms, and another division would give other shares.", "caution": "Some of these results are doubtful; see the notes after them.", "zero_of_the_shifts": "The blank only adds HfO₂ to HfO₂, which should shift nothing, yet its vacuum step lies 0.26 ± 0.05 V from that of the stack with no layer, for an unknown cause. So the zero of these shifts is unsure by about that much, and those from the blank were mostly more negative than the measured ones.", "threshold_shift_of_all_cells_V": {"mean": -0.366, "standard_error": 0.074, "cells": 124, "mean_from_the_stack_with_no_layer": -0.095}, "r2SCAN": {"vacuum_step_hafnia_less_silica_eV": -0.91, "slab_gap_eV": 2.317, "highest_filled_state_shares": {"Si": 0.0, "O": 0.95, "Hf": 0.05, "Mo": 0.0, "Pm": 0.0}, "lowest_empty_state_shares": {"Si": 0.0, "O": 0.35, "Hf": 0.04, "Mo": 0.6, "Pm": 0.01}, "threshold_shift_V": -1.022, "largest_force_left_eV_per_angstrom": 0.304, "dopants": {"Mo": {"effective_coordination_number": 4.28, "oxygen_bond_angstrom": 1.815, "share_of_its_oxygens_on_Si": 0.11, "share_of_its_oxygens_on_Hf": 0.56}, "Pm": {"effective_coordination_number": 5.66, "oxygen_bond_angstrom": 2.388, "share_of_its_oxygens_on_Si": 0.4, "share_of_its_oxygens_on_Hf": 0.4}}, "Si_O_Si_bridges": 43, "oxygens_on_one_Si": 10, "O_O_bonds": 0}, "structure_from_the_learned_potentials": {"cell_angstrom": [10.5, 10.5, 30.0], "elements": "Si O O O O Si Si O O O Si O Si O O Si Si O Si Si O O O O O O O Si O O Si O O O O O O O Si O Si Si O O Si O Si O O O O Si O O O O Si O O O Si O O Si O O Si O O Si Si Si O Hf Hf O O O O O O O O Hf O Hf O O O O O Hf O Hf O Hf O O O O O Hf Hf O O Hf Hf O O O O O Hf Hf O O O O Hf Hf O O O O Hf Hf O O O O Hf Hf O O Hf Hf O Hf Hf O O O Hf O O O Mo O O O O Pm Mo O O O Pm O Mo Pm O O O O O Mo O O Pm O", "tags": "00000101101101110010101010110010110000110110010101101101111000011010010022122212111111222121212112212111221211122211112212211211122222211221221111111111111111111111111111", "positions_angstrom": [[2.89, 8.423, 5.795], [7.888, 6.806, 6.143], [8.286, 2.009, 7.122], [9.665, 8.575, 5.647], [4.387, 8.602, 5.22], [9.043, 2.988, 11.893], [6.776, 9.222, 8.677], [3.958, 3.108, 9.919], [8.273, 7.398, 17.464], [8.072, 8.752, 7.813], [6.551, 6.696, 10.675], [0.093, 5.595, 10.413], [1.938, 3.24, 6.862], [6.58, 10.122, 10.046], [4.93, 0.632, 20.494], [9.355, 6.354, 9.738], [1.843, 8.073, 8.336], [3.144, 2.26, 6.382], [6.776, 3.788, 10.02], [1.388, 6.0, 6.337], [4.271, 0.606, 10.504], [4.971, 0.527, 5.63], [9.816, 7.893, 9.632], [1.742, 9.541, 5.438], [8.175, 6.423, 10.859], [8.966, 5.626, 8.332], [8.243, 3.848, 10.739], [1.773, 2.342, 15.169], [0.643, 9.047, 7.795], [0.4, 2.81, 6.558], [0.182, 1.148, 10.188], [2.182, 4.626, 6.099], [9.52, 6.513, 13.883], [8.174, 2.904, 13.237], [7.006, 9.18, 5.385], [5.868, 2.868, 6.074], [1.496, 6.551, 7.868], [10.315, 5.756, 6.039], [0.435, 8.559, 10.597], [0.202, 8.087, 12.092], [8.16, 8.385, 6.218], [5.314, 10.124, 11.28], [3.32, 2.458, 18.681], [10.125, 0.452, 6.167], [8.85, 5.644, 6.708], [1.54, 1.957, 10.484], [0.329, 9.528, 6.257], [0.369, 10.131, 10.555], [4.987, 1.571, 8.134], [9.512, 1.624, 11.199], [1.894, 8.138, 9.946], [9.874, 1.693, 7.139], [6.407, 7.714, 9.435], [4.536, 8.734, 11.398], [2.157, 7.042, 5.36], [1.415, 5.992, 12.78], [0.393, 7.143, 13.407], [2.212, 4.385, 11.044], [6.216, 2.358, 10.53], [5.635, 9.435, 7.55], [4.702, 1.822, 6.541], [6.578, 3.609, 8.436], [3.113, 8.473, 7.412], [0.866, 4.953, 11.666], [3.97, 0.205, 16.776], [1.97, 3.516, 8.447], [2.388, 3.222, 9.958], [10.328, 1.296, 8.624], [8.047, 4.34, 6.244], [4.898, 1.84, 9.717], [7.188, 3.207, 6.966], [5.518, 9.542, 5.936], [3.57, 2.078, 22.953], [0.069, 0.607, 24.346], [4.648, 0.531, 14.648], [7.065, 2.077, 22.957], [5.315, 4.565, 24.722], [5.32, 7.006, 24.773], [7.284, 9.137, 15.313], [5.321, 9.814, 24.719], [8.286, 2.418, 16.902], [1.317, 5.544, 19.598], [2.953, 9.208, 18.633], [10.468, 4.118, 20.567], [4.617, 3.808, 16.616], [0.024, 9.742, 20.546], [0.066, 4.605, 22.765], [0.064, 7.329, 22.96], [0.075, 9.856, 22.761], [9.151, 5.536, 20.022], [1.822, 9.811, 24.716], [6.393, 2.484, 17.495], [3.567, 4.606, 22.767], [3.658, 8.651, 16.677], [0.068, 2.08, 22.959], [9.16, 1.422, 18.57], [9.828, 9.667, 14.197], [3.568, 7.326, 22.963], [8.816, 4.565, 24.721], [2.288, 6.986, 17.568], [7.072, 7.324, 22.954], [7.035, 4.468, 20.526], [6.847, 10.338, 20.585], [6.146, 1.462, 15.579], [1.822, 1.753, 24.769], [3.57, 0.607, 24.344], [3.674, 9.427, 20.638], [8.814, 7.009, 24.78], [0.154, 8.067, 19.277], [4.024, 6.613, 15.72], [1.749, 8.627, 21.097], [3.574, 9.851, 22.762], [7.068, 5.859, 24.35], [8.816, 3.195, 23.248], [6.679, 4.018, 18.639], [2.126, 10.051, 13.174], [7.001, 1.288, 18.941], [7.248, 9.092, 19.103], [7.067, 0.609, 24.348], [8.817, 8.445, 23.245], [0.552, 1.39, 14.576], [1.815, 4.561, 24.721], [8.822, 9.818, 24.713], [5.484, 8.788, 21.16], [8.304, 7.292, 19.621], [1.817, 8.442, 23.245], [3.457, 7.222, 20.057], [5.575, 8.466, 17.245], [6.717, 6.374, 20.227], [5.316, 1.758, 24.775], [5.317, 3.197, 23.248], [5.321, 8.443, 23.246], [1.812, 7.004, 24.775], [7.068, 9.855, 22.764], [0.063, 5.857, 24.351], [3.606, 2.285, 20.631], [1.835, 3.238, 21.12], [1.818, 3.195, 23.245], [3.565, 5.857, 24.352], [8.706, 3.29, 21.127], [8.816, 1.758, 24.775], [7.069, 4.602, 22.766], [2.34, 0.649, 18.128], [2.39, 0.598, 20.312], [6.133, 6.888, 12.239], [10.429, 3.045, 18.874], [1.875, 7.234, 19.298], [8.91, 0.546, 20.434], [8.532, 10.341, 17.187], [1.371, 7.907, 14.43], [5.322, 3.346, 21.087], [3.813, 7.51, 13.016], [4.996, 5.145, 15.476], [6.007, 5.172, 10.357], [1.613, 1.961, 16.776], [4.832, 4.808, 13.78], [7.687, 5.449, 13.381], [8.9, 8.545, 21.116], [7.371, 8.871, 17.042], [1.99, 4.136, 17.559], [0.345, 0.253, 18.725], [3.162, 1.809, 14.52], [1.7, 9.751, 16.206], [10.344, 3.89, 12.314], [5.614, 0.211, 12.79], [1.038, 9.934, 14.51], [1.694, 3.939, 15.298], [4.199, 9.054, 14.743], [8.362, 1.014, 14.892], [6.712, 5.501, 15.591]]}, "structure_after_r2SCAN": {"cell_angstrom": [10.5, 10.5, 30.0], "elements": "Si O O O O Si Si O O O Si O Si O O Si Si O Si Si O O O O O O O Si O O Si O O O O O O O Si O Si Si O O Si O Si O O O O Si O O O O Si O O O Si O O Si O O Si O O Si Si Si O Hf Hf O O O O O O O O Hf O Hf O O O O O Hf O Hf O Hf O O O O O Hf Hf O O Hf Hf O O O O O Hf Hf O O O O Hf Hf O O O O Hf Hf O O O O Hf Hf O O Hf Hf O Hf Hf O O O Hf O O O Mo O O O O Pm Mo O O O Pm O Mo Pm O O O O O Mo O O Pm O", "tags": "00000101101101110010101010110010110000110110010101101101111000011010010022122212111111222121212112212111221211122211112212211211122222211221221111111111111111111111111111", "positions_angstrom": [[2.89, 8.423, 5.795], [7.888, 6.806, 6.143], [8.286, 2.009, 7.122], [9.665, 8.575, 5.647], [4.387, 8.602, 5.22], [9.104, 3.043, 11.835], [6.776, 9.222, 8.677], [3.992, 3.128, 9.892], [8.673, 7.604, 16.932], [8.072, 8.752, 7.813], [6.557, 6.733, 10.699], [0.133, 5.602, 10.348], [1.938, 3.24, 6.862], [6.704, 10.194, 9.972], [5.384, 0.705, 20.106], [9.364, 6.36, 9.728], [1.843, 8.073, 8.336], [3.144, 2.26, 6.382], [6.791, 3.827, 10.01], [1.388, 6.0, 6.337], [4.368, 0.627, 10.517], [4.971, 0.527, 5.63], [9.813, 7.896, 9.603], [1.742, 9.541, 5.438], [8.198, 6.442, 10.87], [8.966, 5.626, 8.332], [8.277, 3.893, 10.701], [2.234, 2.379, 14.81], [0.643, 9.047, 7.795], [0.4, 2.81, 6.558], [0.229, 1.138, 10.168], [2.182, 4.626, 6.099], [9.624, 6.474, 13.887], [8.259, 2.961, 13.185], [7.006, 9.18, 5.385], [5.868, 2.868, 6.074], [1.496, 6.551, 7.868], [10.315, 5.756, 6.039], [0.412, 8.555, 10.591], [0.138, 8.066, 12.07], [8.16, 8.385, 6.218], [5.491, 10.161, 11.204], [3.782, 2.533, 18.283], [10.125, 0.452, 6.167], [8.85, 5.644, 6.708], [1.626, 1.882, 10.433], [0.329, 9.528, 6.257], [0.328, 10.123, 10.554], [4.987, 1.571, 8.134], [9.593, 1.678, 11.183], [1.887, 8.143, 9.952], [9.874, 1.693, 7.139], [6.436, 7.737, 9.443], [4.744, 8.767, 11.3], [2.157, 7.042, 5.36], [1.5, 6.059, 12.678], [0.455, 7.154, 13.39], [2.226, 4.338, 11.032], [6.249, 2.403, 10.536], [5.635, 9.435, 7.55], [4.702, 1.822, 6.541], [6.578, 3.609, 8.436], [3.113, 8.473, 7.412], [0.914, 4.999, 11.612], [4.449, 0.196, 16.518], [1.97, 3.516, 8.447], [2.422, 3.192, 9.94], [10.328, 1.296, 8.624], [8.047, 4.34, 6.244], [4.944, 1.868, 9.715], [7.188, 3.207, 6.966], [5.518, 9.542, 5.936], [4.05, 2.15, 22.513], [0.549, 0.68, 23.906], [5.149, 0.563, 14.496], [7.545, 2.15, 22.517], [5.794, 4.637, 24.283], [5.8, 7.079, 24.334], [7.273, 9.68, 15.09], [5.801, 9.887, 24.279], [8.721, 2.555, 16.601], [1.817, 5.576, 19.164], [3.313, 9.213, 18.247], [10.96, 4.204, 20.132], [4.932, 4.031, 16.463], [0.492, 9.79, 20.106], [0.546, 4.678, 22.326], [0.544, 7.401, 22.52], [0.554, 9.929, 22.322], [9.638, 5.63, 19.567], [2.302, 9.884, 24.277], [6.816, 2.663, 17.21], [4.046, 4.679, 22.327], [4.029, 8.598, 16.321], [0.547, 2.153, 22.52], [9.607, 1.532, 18.225], [10.069, 9.823, 14.146], [4.047, 7.399, 22.523], [9.295, 4.638, 24.281], [2.806, 6.951, 17.165], [7.551, 7.397, 22.514], [7.532, 4.602, 20.119], [7.291, 10.448, 20.211], [6.503, 1.788, 15.347], [2.301, 1.826, 24.329], [4.05, 0.68, 23.904], [4.136, 9.475, 20.216], [9.293, 7.082, 24.341], [0.638, 8.107, 18.834], [4.246, 6.641, 15.046], [2.21, 8.666, 20.674], [4.053, 9.924, 22.322], [7.548, 5.931, 23.91], [9.296, 3.268, 22.808], [7.183, 4.249, 18.231], [2.257, 9.814, 12.822], [7.446, 1.455, 18.643], [7.622, 9.207, 18.665], [7.546, 0.682, 23.908], [9.297, 8.517, 22.805], [0.957, 1.489, 14.225], [2.295, 4.634, 24.282], [9.301, 9.89, 24.274], [5.96, 8.864, 20.721], [8.805, 7.364, 19.127], [2.296, 8.515, 22.805], [3.938, 7.275, 19.672], [5.922, 8.36, 16.892], [7.232, 6.517, 19.816], [5.795, 1.831, 24.336], [5.796, 3.27, 22.808], [5.8, 8.516, 22.807], [2.291, 7.076, 24.335], [7.548, 9.927, 22.325], [0.542, 5.93, 23.911], [4.084, 2.362, 20.22], [2.306, 3.3, 20.694], [2.298, 3.268, 22.806], [4.044, 5.929, 23.913], [9.189, 3.367, 20.672], [9.295, 1.83, 24.335], [7.548, 4.675, 22.326], [2.792, 0.703, 17.736], [2.871, 0.65, 19.892], [6.153, 6.855, 12.261], [10.95, 3.131, 18.454], [2.366, 7.28, 18.892], [9.359, 0.582, 20.047], [8.927, 10.471, 16.861], [1.495, 7.939, 14.333], [5.809, 3.434, 20.642], [3.734, 7.701, 12.864], [5.311, 5.177, 15.133], [6.035, 5.215, 10.314], [2.052, 2.035, 16.417], [5.484, 4.428, 13.583], [7.816, 5.44, 13.201], [9.355, 8.588, 20.649], [7.665, 9.043, 16.733], [2.473, 4.155, 17.19], [0.782, 0.338, 18.347], [3.56, 1.687, 14.19], [2.108, 9.865, 15.888], [10.361, 3.983, 12.282], [5.966, 0.264, 12.633], [1.308, 10.03, 14.261], [2.26, 3.978, 14.912], [4.445, 9.135, 14.434], [8.653, 1.166, 14.732], [6.97, 5.715, 15.356]]}, "notes_on_the_results": {"known_limit": "Where our DFT code holds a lanthanide's 4f shell in the core, it uses pslibrary's PAW files with an added f projector. That projector was set by agreement with VASP, so a repeat in VASP isn't wholly independent. "}, "run_times": ["melt and quench of 2 cells with the learned potential PET-MAD, 64 runs (170 atoms): 2,472 to 7,018 s each on 4 vCPUs (AMD EPYC, Intel Xeon).", "r²SCAN relaxation in our DFT code, 126 runs (170 atoms): 130 to 1,284 s each on 16 vCPUs (AMD EPYC, Intel Xeon).", "HSE06 single point in our DFT code, 4 runs (170 atoms): 498 to 1,972 s each on 16 vCPUs (AMD EPYC, Intel Xeon)."]}